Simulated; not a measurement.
{"series": "on α-cristobalite SiO₂(101) with 4.9 single silanols per nm²: first InMe₃ binds at O–H and loses Me as CH₄; and in this step HY replaces the grafted group's Me with Y, releasing CH₄", "what_changes": "the molecule HY", "about": "These values are gathered from the members' own records, and the series may have further members that aren't given here. A pair of members is compared in the methods that have both. The methods disagree on it if two put it in opposite orders, each by more than any stated margin, and it's otherwise too close to tell if one is within that margin. Signs are counted likewise. A percentage is null where the mean size is within the margin. Agreement between methods doesn't show that they're right.", "quantities": [{"quantity": "the barrier from the lowest earlier minimum on the surface to the saddle, in eV", "methods_and_checks": ["Plane-wave PAW DFT on slabs in the DFT code, with no zero-point terms. A learned potential proposed the structures, r²SCAN+rVV10 converged them, and any other method is a single point on those. This sort of step missed our check against measurements. Against 4 measured apparent activation energies, of silanes with silica's OH and of water with Al–CH₃, with zero-point terms added, r²SCAN+rVV10 was off by 0.27 eV on average (31% of their mean size), and too low in 2. On the same structures the error was 0.26 eV (30%) in HSE06-D3(BJ), 0.28 eV (33%) in rev-vdW-DF2, 0.48 eV (56%) in RPBE. Of 5 differences over 0.3 eV between those cases, r²SCAN+rVV10 had the right sign in 3, and was off by 0.45 eV (55%) on average. One reference was measured in supercritical CO₂, and one is our slope through two measured rates. No barrier of a metal precursor, or on a nitride, was checked. As a rough test of energies, one molecule's ligand exchanges in r²SCAN+rVV10 released this share of a whole cycle's measured heat, which includes the film's condensation: 72% for Al₂O₃. RPBE has no dispersion term, so can put a state that dispersion binds, as it does a large adsorbed molecule, far too high. The methods' agreement is therefore also counted without it. A value “on a cluster” is a hybrid's on the slab, corrected to the named method on a cluster that is cut from it, and so isn't independent of that hybrid's."], "members": [{"member": "H₂O", "r²SCAN+rVV10": 1.11, "CCSD(T) on a cluster": 1.37, "HSE06-D3(BJ)": 1.27, "rev-vdW-DF2": 1.15, "RPBE": 1.21, "ωB97M-V": 1.3}, {"member": "NH₃", "r²SCAN+rVV10": 1.04, "CCSD(T) on a cluster": 1.33, "HSE06-D3(BJ)": 1.22, "rev-vdW-DF2": 1.11, "RPBE": 1.29, "ωB97M-V": 1.25}], "agreement": {"margin": 0.03, "all methods but CCSD(T) on a cluster and RPBE": {"on_each_member's_sign": {"agree": 2, "disagree": 0}, "on_each_pair's_order": {"agree": 1, "disagree": 0}}, "all methods": {"on_each_member's_sign": {"agree": 2, "disagree": 0}, "on_each_pair's_order": {"agree": 0, "disagree": 1}}, "HSE06-D3(BJ) against r²SCAN+rVV10": {"on_each_member's_sign": {"agree": 2, "disagree": 0}, "on_each_pair's_order": {"agree": 1, "disagree": 0}, "mean_difference": 0.17, "mean_absolute_difference_as_percent_of_the_mean_size": 15.8, "mean_absolute_difference_in_changes_between_members_as_percent_of_their_mean_size": 28.6}, "rev-vdW-DF2 against r²SCAN+rVV10": {"on_each_member's_sign": {"agree": 2, "disagree": 0}, "on_each_pair's_order": {"agree": 1, "disagree": 0}, "mean_difference": 0.055, "mean_absolute_difference_as_percent_of_the_mean_size": 5.1, "mean_absolute_difference_in_changes_between_members_as_percent_of_their_mean_size": 42.9}, "ωB97M-V against r²SCAN+rVV10": {"on_each_member's_sign": {"agree": 2, "disagree": 0}, "on_each_pair's_order": {"agree": 1, "disagree": 0}, "mean_difference": 0.2, "mean_absolute_difference_as_percent_of_the_mean_size": 18.6, "mean_absolute_difference_in_changes_between_members_as_percent_of_their_mean_size": 28.6}, "CCSD(T) on a cluster against r²SCAN+rVV10": {"on_each_member's_sign": {"agree": 2, "disagree": 0}, "on_each_pair's_order": {"agree": 1, "disagree": 0}, "mean_difference": 0.275, "mean_absolute_difference_as_percent_of_the_mean_size": 25.6, "mean_absolute_difference_in_changes_between_members_as_percent_of_their_mean_size": 42.9}, "RPBE against r²SCAN+rVV10": {"on_each_member's_sign": {"agree": 2, "disagree": 0}, "on_each_pair's_order": {"agree": 0, "disagree": 1}, "mean_difference": 0.175, "mean_absolute_difference_as_percent_of_the_mean_size": 16.3, "mean_absolute_difference_in_changes_between_members_as_percent_of_their_mean_size": 214.3}}}, {"quantity": "the largest rise on the whole way from the reactants to the products, any desorption included, in eV", "methods_and_checks": ["Plane-wave PAW DFT on slabs in the DFT code, with no zero-point terms. A learned potential proposed the structures, r²SCAN+rVV10 converged them, and any other method is a single point on those. This sort of step missed our check against measurements. Against 4 measured apparent activation energies, of silanes with silica's OH and of water with Al–CH₃, with zero-point terms added, r²SCAN+rVV10 was off by 0.27 eV on average (31% of their mean size), and too low in 2. On the same structures the error was 0.26 eV (30%) in HSE06-D3(BJ), 0.28 eV (33%) in rev-vdW-DF2, 0.48 eV (56%) in RPBE. Of 5 differences over 0.3 eV between those cases, r²SCAN+rVV10 had the right sign in 3, and was off by 0.45 eV (55%) on average. One reference was measured in supercritical CO₂, and one is our slope through two measured rates. No barrier of a metal precursor, or on a nitride, was checked. As a rough test of energies, one molecule's ligand exchanges in r²SCAN+rVV10 released this share of a whole cycle's measured heat, which includes the film's condensation: 72% for Al₂O₃. RPBE has no dispersion term, so can put a state that dispersion binds, as it does a large adsorbed molecule, far too high. The methods' agreement is therefore also counted without it. A value “on a cluster” is a hybrid's on the slab, corrected to the named method on a cluster that is cut from it, and so isn't independent of that hybrid's."], "members": [{"member": "H₂O", "r²SCAN+rVV10": 1.11, "CCSD(T) on a cluster": 1.37, "HSE06-D3(BJ)": 1.27, "rev-vdW-DF2": 1.15, "RPBE": 1.21, "ωB97M-V": 1.3}, {"member": "NH₃", "r²SCAN+rVV10": 1.04, "CCSD(T) on a cluster": 1.33, "HSE06-D3(BJ)": 1.22, "rev-vdW-DF2": 1.11, "RPBE": 1.29, "ωB97M-V": 1.25}], "agreement": {"margin": 0.03, "all methods but CCSD(T) on a cluster and RPBE": {"on_each_member's_sign": {"agree": 2, "disagree": 0}, "on_each_pair's_order": {"agree": 1, "disagree": 0}}, "all methods": {"on_each_member's_sign": {"agree": 2, "disagree": 0}, "on_each_pair's_order": {"agree": 0, "disagree": 1}}, "HSE06-D3(BJ) against r²SCAN+rVV10": {"on_each_member's_sign": {"agree": 2, "disagree": 0}, "on_each_pair's_order": {"agree": 1, "disagree": 0}, "mean_difference": 0.17, "mean_absolute_difference_as_percent_of_the_mean_size": 15.8, "mean_absolute_difference_in_changes_between_members_as_percent_of_their_mean_size": 28.6}, "rev-vdW-DF2 against r²SCAN+rVV10": {"on_each_member's_sign": {"agree": 2, "disagree": 0}, "on_each_pair's_order": {"agree": 1, "disagree": 0}, "mean_difference": 0.055, "mean_absolute_difference_as_percent_of_the_mean_size": 5.1, "mean_absolute_difference_in_changes_between_members_as_percent_of_their_mean_size": 42.9}, "ωB97M-V against r²SCAN+rVV10": {"on_each_member's_sign": {"agree": 2, "disagree": 0}, "on_each_pair's_order": {"agree": 1, "disagree": 0}, "mean_difference": 0.2, "mean_absolute_difference_as_percent_of_the_mean_size": 18.6, "mean_absolute_difference_in_changes_between_members_as_percent_of_their_mean_size": 28.6}, "CCSD(T) on a cluster against r²SCAN+rVV10": {"on_each_member's_sign": {"agree": 2, "disagree": 0}, "on_each_pair's_order": {"agree": 1, "disagree": 0}, "mean_difference": 0.275, "mean_absolute_difference_as_percent_of_the_mean_size": 25.6, "mean_absolute_difference_in_changes_between_members_as_percent_of_their_mean_size": 42.9}, "RPBE against r²SCAN+rVV10": {"on_each_member's_sign": {"agree": 2, "disagree": 0}, "on_each_pair's_order": {"agree": 0, "disagree": 1}, "mean_difference": 0.175, "mean_absolute_difference_as_percent_of_the_mean_size": 16.3, "mean_absolute_difference_in_changes_between_members_as_percent_of_their_mean_size": 214.3}}}, {"quantity": "the saddle's energy from the gas, in eV", "methods_and_checks": ["Plane-wave PAW DFT on slabs in the DFT code, with no zero-point terms. A learned potential proposed the structures, r²SCAN+rVV10 converged them, and any other method is a single point on those. This sort of step missed our check against measurements. Against 4 measured apparent activation energies, of silanes with silica's OH and of water with Al–CH₃, with zero-point terms added, r²SCAN+rVV10 was off by 0.27 eV on average (31% of their mean size), and too low in 2. On the same structures the error was 0.26 eV (30%) in HSE06-D3(BJ), 0.28 eV (33%) in rev-vdW-DF2, 0.48 eV (56%) in RPBE. Of 5 differences over 0.3 eV between those cases, r²SCAN+rVV10 had the right sign in 3, and was off by 0.45 eV (55%) on average. One reference was measured in supercritical CO₂, and one is our slope through two measured rates. No barrier of a metal precursor, or on a nitride, was checked. As a rough test of energies, one molecule's ligand exchanges in r²SCAN+rVV10 released this share of a whole cycle's measured heat, which includes the film's condensation: 72% for Al₂O₃. RPBE has no dispersion term, so can put a state that dispersion binds, as it does a large adsorbed molecule, far too high. The methods' agreement is therefore also counted without it. A value “on a cluster” is a hybrid's on the slab, corrected to the named method on a cluster that is cut from it, and so isn't independent of that hybrid's."], "members": [{"member": "H₂O", "r²SCAN+rVV10": 0.29, "CCSD(T) on a cluster": 0.64, "HSE06-D3(BJ)": 0.49, "rev-vdW-DF2": 0.45, "RPBE": 0.82, "ωB97M-V": 0.57}, {"member": "NH₃", "r²SCAN+rVV10": 0.2, "CCSD(T) on a cluster": 0.48, "HSE06-D3(BJ)": 0.34, "rev-vdW-DF2": 0.33, "RPBE": 0.71, "ωB97M-V": 0.43}], "agreement": {"margin": 0.03, "all methods but CCSD(T) on a cluster and RPBE": {"on_each_member's_sign": {"agree": 2, "disagree": 0}, "on_each_pair's_order": {"agree": 1, "disagree": 0}}, "all methods": {"on_each_member's_sign": {"agree": 2, "disagree": 0}, "on_each_pair's_order": {"agree": 1, "disagree": 0}}, "HSE06-D3(BJ) against r²SCAN+rVV10": {"on_each_member's_sign": {"agree": 2, "disagree": 0}, "on_each_pair's_order": {"agree": 1, "disagree": 0}, "mean_difference": 0.17, "mean_absolute_difference_as_percent_of_the_mean_size": 69.4, "mean_absolute_difference_in_changes_between_members_as_percent_of_their_mean_size": 66.7}, "rev-vdW-DF2 against r²SCAN+rVV10": {"on_each_member's_sign": {"agree": 2, "disagree": 0}, "on_each_pair's_order": {"agree": 1, "disagree": 0}, "mean_difference": 0.145, "mean_absolute_difference_as_percent_of_the_mean_size": 59.2, "mean_absolute_difference_in_changes_between_members_as_percent_of_their_mean_size": 33.3}, "ωB97M-V against r²SCAN+rVV10": {"on_each_member's_sign": {"agree": 2, "disagree": 0}, "on_each_pair's_order": {"agree": 1, "disagree": 0}, "mean_difference": 0.255, "mean_absolute_difference_as_percent_of_the_mean_size": 104.1, "mean_absolute_difference_in_changes_between_members_as_percent_of_their_mean_size": 55.6}, "CCSD(T) on a cluster against r²SCAN+rVV10": {"on_each_member's_sign": {"agree": 2, "disagree": 0}, "on_each_pair's_order": {"agree": 1, "disagree": 0}, "mean_difference": 0.315, "mean_absolute_difference_as_percent_of_the_mean_size": 128.6, "mean_absolute_difference_in_changes_between_members_as_percent_of_their_mean_size": 77.8}, "RPBE against r²SCAN+rVV10": {"on_each_member's_sign": {"agree": 2, "disagree": 0}, "on_each_pair's_order": {"agree": 1, "disagree": 0}, "mean_difference": 0.52, "mean_absolute_difference_as_percent_of_the_mean_size": 212.2, "mean_absolute_difference_in_changes_between_members_as_percent_of_their_mean_size": 22.2}}}, {"quantity": "the adsorption energy, in eV", "methods_and_checks": ["Plane-wave PAW DFT on slabs in the DFT code, with no zero-point terms. A learned potential proposed the structures, r²SCAN+rVV10 converged them, and any other method is a single point on those. This sort of step missed our check against measurements. Against 4 measured apparent activation energies, of silanes with silica's OH and of water with Al–CH₃, with zero-point terms added, r²SCAN+rVV10 was off by 0.27 eV on average (31% of their mean size), and too low in 2. On the same structures the error was 0.26 eV (30%) in HSE06-D3(BJ), 0.28 eV (33%) in rev-vdW-DF2, 0.48 eV (56%) in RPBE. Of 5 differences over 0.3 eV between those cases, r²SCAN+rVV10 had the right sign in 3, and was off by 0.45 eV (55%) on average. One reference was measured in supercritical CO₂, and one is our slope through two measured rates. No barrier of a metal precursor, or on a nitride, was checked. As a rough test of energies, one molecule's ligand exchanges in r²SCAN+rVV10 released this share of a whole cycle's measured heat, which includes the film's condensation: 72% for Al₂O₃. RPBE has no dispersion term, so can put a state that dispersion binds, as it does a large adsorbed molecule, far too high. The methods' agreement is therefore also counted without it. A value “on a cluster” is a hybrid's on the slab, corrected to the named method on a cluster that is cut from it, and so isn't independent of that hybrid's."], "members": [{"member": "H₂O", "r²SCAN+rVV10": -0.81, "CCSD(T) on a cluster": -0.73, "HSE06-D3(BJ)": -0.78, "rev-vdW-DF2": -0.7, "RPBE": -0.39, "ωB97M-V": -0.73}, {"member": "NH₃", "note": "In its adsorbed state a bond of the surface's own has already changed.", "r²SCAN+rVV10": -0.84, "CCSD(T) on a cluster": -0.84, "HSE06-D3(BJ)": -0.88, "rev-vdW-DF2": -0.78, "RPBE": -0.58, "ωB97M-V": -0.82}], "agreement": {"margin": 0.03, "all methods but CCSD(T) on a cluster and RPBE": {"on_each_member's_sign": {"agree": 2, "disagree": 0}, "on_each_pair's_order": {"agree": 0, "disagree": 0, "too_close_to_tell": 1}}, "all methods": {"on_each_member's_sign": {"agree": 2, "disagree": 0}, "on_each_pair's_order": {"agree": 0, "disagree": 0, "too_close_to_tell": 1}}, "HSE06-D3(BJ) against r²SCAN+rVV10": {"on_each_member's_sign": {"agree": 2, "disagree": 0}, "on_each_pair's_order": {"agree": 0, "disagree": 0, "too_close_to_tell": 1}, "mean_difference": -0.005, "mean_absolute_difference_as_percent_of_the_mean_size": 4.2, "mean_absolute_difference_in_changes_between_members_as_percent_of_their_mean_size": null}, "rev-vdW-DF2 against r²SCAN+rVV10": {"on_each_member's_sign": {"agree": 2, "disagree": 0}, "on_each_pair's_order": {"agree": 0, "disagree": 0, "too_close_to_tell": 1}, "mean_difference": 0.085, "mean_absolute_difference_as_percent_of_the_mean_size": 10.3, "mean_absolute_difference_in_changes_between_members_as_percent_of_their_mean_size": null}, "ωB97M-V against r²SCAN+rVV10": {"on_each_member's_sign": {"agree": 2, "disagree": 0}, "on_each_pair's_order": {"agree": 0, "disagree": 0, "too_close_to_tell": 1}, "mean_difference": 0.05, "mean_absolute_difference_as_percent_of_the_mean_size": 6.1, "mean_absolute_difference_in_changes_between_members_as_percent_of_their_mean_size": null}, "CCSD(T) on a cluster against r²SCAN+rVV10": {"on_each_member's_sign": {"agree": 2, "disagree": 0}, "on_each_pair's_order": {"agree": 0, "disagree": 0, "too_close_to_tell": 1}, "mean_difference": 0.04, "mean_absolute_difference_as_percent_of_the_mean_size": 4.8, "mean_absolute_difference_in_changes_between_members_as_percent_of_their_mean_size": null}, "RPBE against r²SCAN+rVV10": {"on_each_member's_sign": {"agree": 2, "disagree": 0}, "on_each_pair's_order": {"agree": 0, "disagree": 0, "too_close_to_tell": 1}, "mean_difference": 0.34, "mean_absolute_difference_as_percent_of_the_mean_size": 41.2, "mean_absolute_difference_in_changes_between_members_as_percent_of_their_mean_size": null}}}, {"quantity": "the reaction energy, in eV", "methods_and_checks": ["Plane-wave PAW DFT on slabs in the DFT code, with no zero-point terms. A learned potential proposed the structures, r²SCAN+rVV10 converged them, and any other method is a single point on those. This sort of step missed our check against measurements. Against 4 measured apparent activation energies, of silanes with silica's OH and of water with Al–CH₃, with zero-point terms added, r²SCAN+rVV10 was off by 0.27 eV on average (31% of their mean size), and too low in 2. On the same structures the error was 0.26 eV (30%) in HSE06-D3(BJ), 0.28 eV (33%) in rev-vdW-DF2, 0.48 eV (56%) in RPBE. Of 5 differences over 0.3 eV between those cases, r²SCAN+rVV10 had the right sign in 3, and was off by 0.45 eV (55%) on average. One reference was measured in supercritical CO₂, and one is our slope through two measured rates. No barrier of a metal precursor, or on a nitride, was checked. As a rough test of energies, one molecule's ligand exchanges in r²SCAN+rVV10 released this share of a whole cycle's measured heat, which includes the film's condensation: 72% for Al₂O₃. RPBE has no dispersion term, so can put a state that dispersion binds, as it does a large adsorbed molecule, far too high. The methods' agreement is therefore also counted without it. A value “on a cluster” is a hybrid's on the slab, corrected to the named method on a cluster that is cut from it, and so isn't independent of that hybrid's."], "members": [{"member": "H₂O", "r²SCAN+rVV10": -0.97, "CCSD(T) on a cluster": -0.91, "HSE06-D3(BJ)": -0.87, "rev-vdW-DF2": -0.88, "RPBE": -0.98, "ωB97M-V": -0.87}, {"member": "NH₃", "r²SCAN+rVV10": -0.71, "HSE06-D3(BJ)": -0.64, "rev-vdW-DF2": -0.65, "RPBE": -0.64, "ωB97M-V": -0.58}], "agreement": {"margin": 0.03, "all methods but CCSD(T) on a cluster and RPBE": {"on_each_member's_sign": {"agree": 2, "disagree": 0}, "on_each_pair's_order": {"agree": 1, "disagree": 0}}, "all methods": {"on_each_member's_sign": {"agree": 2, "disagree": 0}, "on_each_pair's_order": {"agree": 1, "disagree": 0}}, "HSE06-D3(BJ) against r²SCAN+rVV10": {"on_each_member's_sign": {"agree": 2, "disagree": 0}, "on_each_pair's_order": {"agree": 1, "disagree": 0}, "mean_difference": 0.085, "mean_absolute_difference_as_percent_of_the_mean_size": 10.1, "mean_absolute_difference_in_changes_between_members_as_percent_of_their_mean_size": 11.5}, "rev-vdW-DF2 against r²SCAN+rVV10": {"on_each_member's_sign": {"agree": 2, "disagree": 0}, "on_each_pair's_order": {"agree": 1, "disagree": 0}, "mean_difference": 0.075, "mean_absolute_difference_as_percent_of_the_mean_size": 8.9, "mean_absolute_difference_in_changes_between_members_as_percent_of_their_mean_size": 11.5}, "ωB97M-V against r²SCAN+rVV10": {"on_each_member's_sign": {"agree": 2, "disagree": 0}, "on_each_pair's_order": {"agree": 1, "disagree": 0}, "mean_difference": 0.115, "mean_absolute_difference_as_percent_of_the_mean_size": 13.7, "mean_absolute_difference_in_changes_between_members_as_percent_of_their_mean_size": 11.5}, "RPBE against r²SCAN+rVV10": {"on_each_member's_sign": {"agree": 2, "disagree": 0}, "on_each_pair's_order": {"agree": 1, "disagree": 0}, "mean_difference": 0.03, "mean_absolute_difference_as_percent_of_the_mean_size": 4.8, "mean_absolute_difference_in_changes_between_members_as_percent_of_their_mean_size": 30.8}}}]}